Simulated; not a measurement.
{"formula": "ScAuGe", "space_group": "P6_3mc", "property": "electron–phonon coupling and superconductivity", "method": {"name": "An attempt at harmonic phonons and their coupling to the electrons by linear response in PBEsol, with spin–orbit coupling, and then at the isotropic Eliashberg equations, with an assumed μ* of 0.13, the conventional value (arXiv:cond-mat/9604124), which we take at the phonons' root mean square energy", "program": "dft"}, "notes": ["The second relaxation has no spin–orbit coupling.", "It's in PBEsol since we don't run r²SCAN's linear response with spin–orbit coupling."], "caution": "Some of these results are doubtful; see the notes after them.", "structure": {"cell": {"a": 4.324, "c": 6.914}, "sites": [["Sc", "2a", 0, 0, 0], ["Au", "2b", "1/3", "2/3", 0.1949], ["Ge", "2b", "1/3", "2/3", 0.7979]], "relaxed_in": "r²SCAN", "starting_structure": "a measured one from the Crystallography Open Database"}, "values": {"electron_phonon_coupling_lambda": null, "superconducting_temperature_K": null}, "ground_state": {"method": "r²SCAN", "program": "dft", "energy_above_hull_meV_per_atom": 0, "magnetic_order": "none"}, "notes_on_the_results": {"notes": ["No value is given. It is a semimetal or a poor metal, with a plasma energy of 1.4 eV in PBEsol, whose few carriers depend too much on the functional and the mesh.", "The run for the linear response has 2.5 times as many states at the Fermi level as the ground state's, so its coupling could be that of another state. Relaxed again, its volume is 2.5% smaller. The run's numbers follow all the same. They may be far off.", "The DFT code relaxed the crystal again in PBEsol, where its volume is 2.5% smaller. Linear response gave its harmonic phonons and their coupling to the electrons, with spin–orbit coupling, on a mesh that stands for a supercell 13 Å wide. The electrons' smearing of 0.4 eV, with which the phonons were calculated, can hide a weak charge-density wave. For the sums over the Fermi surface, the phonons and their coupling were interpolated onto a much denser mesh.", "Coupling: λ = 0.30, with 0.35 states per eV per atom at PBEsol's Fermi level. The density of states is averaged over much less than 0.1 eV, and a mean over that range differs from it. The phonons that couple have a logarithmic mean of 11.9 meV and a root mean square of 15.1 meV, so λ⟨ω²⟩ = 69 meV². That product goes inversely as the mass of the atoms that move, so it weighs light atoms most, and compares the strength of scattering only between crystals of like masses. The highest phonon is 31.9 meV.", "Phonons under 10.7 meV give half of λ. By wavevector, the 11% of the zone that couples most strongly gives half. The three lowest of the 18 branches give 34%. By the atoms that move, Sc gives 0.06, Au gives 0.17 and Ge gives 0.07.", "Transition: the isotropic Eliashberg equations give none down to 0.1 K with an assumed repulsion of μ* = 0.13, or even 0.10.", "The coupling makes the electrons 1 + λ = 1.30 times as heavy, and with that their heat capacity over the temperature is γ = 3.25 mJ/(mol K²) per formula unit. The bands alone give a plasma energy of E = 1.4 eV and a Fermi speed of v = 0.20 × 10⁶ m/s, in the mean over directions. With no isotropic transition, no gap, penetration depth or coherence length is given.", "With an eighth of the points on the mesh for the Fermi surface, λ comes out within 1%. The density of states on the mesh for the Fermi surface is 22% above the converged one, so λ is probably about as much too high. The figure that is given for the states at the Fermi level is the converged one, and not the mesh's. The phonons' own mesh wasn't refined. At q = (0.5, 0, 0) and q = (0.5, 0, 0.5) in the reciprocal axes of the cell that is given, where a distortion would double the primitive cell, the phonons are merely interpolated, so an instability there could be missed."], "on_the_method": {"known_error": "In our tests on 11 heavy superconductors it gave 0.4 to 3.4 times the measured transition temperatures, and typically 0.8 times. Those runs had passed the checks that this one failed."}}, "run_times": {"this_property": ["PBEsol single point, 2 runs (6 atoms): 6 s (108 k-points) and 16 s (1,152 k-points) on 4 vCPUs (AMD EPYC).", "PBEsol relaxation (6 atoms, 486 k-points, 5 steps): 19 s on 4 vCPUs (AMD EPYC).", "PBEsol+SOC DFPT electron–phonon coupling with its ground state, Boltzmann resistivity and Eliashberg equations (6 atoms, 486 k-points, 18-point q-mesh, 9,216-point fine k- and q-mesh): 53 min on 60 vCPUs (Intel Xeon).", "Together these used 53 vCPU-hours."]}}